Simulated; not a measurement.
{"formula": "Na3Sn2ClF6", "space_group": "R-3c", "property": "electric field gradients and quadrupole couplings", "method": {"name": "r²SCAN", "program": "dft", "known_error": "In our tests on 74 crystals, 83 quadrupole couplings of various elements lay typically 10% from the measured ones, and within 25% four times in five, though small ones can be far off."}, "notes": ["The gradients are for atoms at rest. Vzz is the tensor's principal value of largest size. A coupling is the size of eQVzz/h, for the isotope's tabulated quadrupole moment Q (Stone, IAEA, INDC(NDS)-0833, 2021). A site's number counts its element's sites in the structure's order.", "Spin–orbit coupling is left out, which can move the gradients at and beside Sn. In our tests it moved some heavy elements' by next to nothing, and Bi's in Bi₂Se₃ by over half.", "The remaining notes are on the crystal's structure and ground state.", "The gap of a halide in r²SCAN is typically 25 to 35% too narrow, by our tests."], "values": {"sites": {"Na1": {"Vzz_1e21_V_per_m2": 0.42, "asymmetry": 0.0, "isotope": "23Na", "quadrupole_coupling_size_MHz": 1.06, "highest_NQR_line_MHz": 0.531}, "Na2": {"Vzz_1e21_V_per_m2": 0.092, "asymmetry": 0.0, "isotope": "23Na", "quadrupole_coupling_size_MHz": 0.232, "highest_NQR_line_MHz": 0.116}, "Sn": {"Vzz_1e21_V_per_m2": -27.1, "asymmetry": 0.0}, "Cl": {"Vzz_1e21_V_per_m2": -1.08, "asymmetry": 0.0, "Vzz_axis": "along c (towards a neighbouring Na)", "isotope": "35Cl", "quadrupole_coupling_size_MHz": 2.13, "highest_NQR_line_MHz": 1.06}, "F": {"Vzz_1e21_V_per_m2": 7.26, "asymmetry": 0.15}}}, "structure": {"cell": {"a": 5.722, "c": 42.993}, "sites": [["Na", "6b", 0, 0, 0], ["Na", "12c", 0, 0, 0.1844], ["Sn", "12c", 0, 0, 0.1081], ["Cl", "6a", 0, 0, 0.25], ["F", "36f", 0.0434, 0.418, 0.3069]], "relaxed_in": "r²SCAN", "starting_structure": "a calculated one from the Materials Cloud three-dimensional crystals database, as copied in the data set Massive Atomic Diversity"}, "ground_state": {"method": "r²SCAN", "program": "dft", "energy_above_hull_meV_per_atom": 0, "magnetic_order": "none"}, "notes_on_the_results": {"notes": ["By Löwdin's projections, Cl's p orbital along the axis of Vzz holds 1.90 electrons, and the two across it 1.86 each on average. These counts move charge from anions to cations, so they compare only between sites with like neighbours, and to about 0.03 electron. In our tests an imbalance of under 0.2 electron followed the gradient poorly."]}, "run_times": {"this_property": ["r²SCAN single point with electric field gradients (24 atoms, 100 k-points): 16 s on 4 vCPUs (AMD EPYC).", "r²SCAN single point (24 atoms, 100 k-points): 20 s on 4 vCPUs (AMD EPYC).", "Together these used 2.4 vCPU-minutes."]}}